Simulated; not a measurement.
{"series": "AlH(dmap)* → AlH* + dmap* (dmap is 1-dimethylamino-2-propoxide, C5H12NO), on the clean faces of conductors", "what_changes": "the face", "about": "These values are gathered from the members' own records, and the series may have further members that aren't given here. A pair of members is compared in the methods that have both. The methods disagree on it if two put it in opposite orders, each by more than any stated margin, and it's otherwise too close to tell if one is within that margin. Signs are counted likewise. A percentage is null where the mean size is within the margin. Agreement between methods doesn't show that they're right.", "quantities": [{"quantity": "the reaction's energy, in eV", "methods_and_checks": ["Plane-wave PAW DFT. rev-vdW-DF2 made the structures and vibrations, from starts that learned potentials proposed, and r²SCAN+rVV10, optB88-vdW and RPBE are single points on those structures. optB88-vdW is close kin to rev-vdW-DF2, so their agreement shows little, and RPBE has no dispersion, so it binds large fragments too weakly. A star marks what is adsorbed. Each fragment is alone in its cell on a clean face, where a film that grows is crowded and rough. Energies are electronic, with no zero-point energy unless they say so. Against 9 binding energies of H, O and small molecules on Ru, Rh and Ir, derived from measurements, the mean absolute error was 0.33 eV (29% of the mean size) in rev-vdW-DF2, 0.49 (43%) in r²SCAN+rVV10, 0.33 (29%) in optB88-vdW and 0.29 (25%) in RPBE. In rev-vdW-DF2, all of them were too strong. RPBE's error is mostly that of NH₃ and two alkanes, which it binds too weakly or not at all. In rev-vdW-DF2, 7 differences between them of over 0.2 eV (0.61 on average) were 25% off, and 100% had the right sign. So rev-vdW-DF2 missed our pass mark (0.2 eV and 25%, with differences under 50% off and 85% right in sign). Trends between faces are barely tested. No measured case had a halogen, a precursor or a large ligand, or was on Mo or a compound. In all 26 whole reactions that were checked against tabulated enthalpies (of metal halides, carbonyls and RuO₄), all four methods put the way from the gaseous precursor to the film too far uphill, by a mean 1.6 to 1.9 eV a molecule (47% to 57% of the mean size). Their spread doesn't show this error, and how it's shared among the steps is unknown."], "members": [{"member": "Cu(111)", "rev-vdW-DF2": 1.37, "r²SCAN+rVV10": 1.23, "optB88-vdW": 1.35, "RPBE": 2.03}, {"member": "Ni(111)", "rev-vdW-DF2": -0.27, "r²SCAN+rVV10": -0.3, "optB88-vdW": -0.27, "RPBE": -0.05}, {"member": "NiAl(100)", "rev-vdW-DF2": -0.09, "r²SCAN+rVV10": 0.02, "optB88-vdW": -0.13, "RPBE": -0.05}, {"member": "NiAl(110)", "rev-vdW-DF2": 0.9, "r²SCAN+rVV10": 0.93, "optB88-vdW": 0.91, "RPBE": 1.15}, {"member": "Ni₂Al₃(10-11)", "rev-vdW-DF2": -0.15, "r²SCAN+rVV10": -0.08, "optB88-vdW": -0.19, "RPBE": -0.08}, {"member": "η₂-CuAl(001)", "rev-vdW-DF2": 0.38, "r²SCAN+rVV10": 0.62, "optB88-vdW": 0.32, "RPBE": 0.5}, {"member": "θ-CuAl₂(001)", "rev-vdW-DF2": 0.13, "r²SCAN+rVV10": 0.11, "optB88-vdW": 0.12, "RPBE": 0.31}, {"member": "θ-CuAl₂(101)", "rev-vdW-DF2": 0.55, "r²SCAN+rVV10": 0.7, "optB88-vdW": 0.6, "RPBE": 0.69}]}, {"quantity": "the barrier, as the rise from the reactants to the highest of them, the top and the products, in eV"}]}